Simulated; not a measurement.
{"formula": "Sr2Mn2O5", "space_group": "Ima2", "property": "magnetic ground state among collinear orders", "method": {"name": "r²SCAN+U (U = 1.7 eV on Mn)", "program": "dft", "known_error": "On oxides and halides with a U in our tests, it told rightly whether a magnet has a net moment or is an antiferromagnet in 158 of 184, missed measured ordered moments by 0.3 μB on average, and gave an order to 10 of 11 that really have none. Its competing phases and elements may have used any of our builds. Put on one zero, their energies agreed within 0.13 meV per atom in nine of ten, but about one magnetic run in fifty ended in another state."}, "notes": ["The moments are spins alone, and a site's is that within a sphere whose radius is about 0.4 of its atom's shortest bond.", "A label such as Mn1 counts that element's sites, in the structure's order.", "In our tests on oxides, the gap in r²SCAN with a U missed measured ones by 0.5 eV on average, and was about as often too wide as too narrow."], "caution": "Some of these results are doubtful; see the notes after them.", "values": {"magnetic_order": "ferrimagnetic", "kind_of_order_is_decided_in_this_method": true, "net_moment_μB_per_formula_unit": 4.0, "magnetisation_T": 0.39, "site_moments_μB": {"Mn1": [3.2, -3.2], "Mn2": 3.24, "O3": [0.05, -0.01]}, "list_of_orders": [{"order": "parallel spins", "energy_meV_per_magnetic_atom": 0}, {"order": "the ground state's order (spins opposed in none of the Mn2–Mn2 pairs at 3.38 Å, all of the Mn1–Mn1 pairs at 3.84 Å, half of the Mn1–Mn2 pairs at 4.13 Å and none of the Mn1–Mn1 pairs at 5.43 Å)", "energy_meV_per_magnetic_atom": 9.3}, {"order": "spins opposed in none of the Mn2–Mn2 pairs at 3.38 Å, none of the Mn1–Mn1 pairs at 3.84 Å, half of the Mn1–Mn2 pairs at 4.13 Å and none of the Mn1–Mn1 pairs at 5.43 Å", "energy_meV_per_magnetic_atom": 16.9}, {"order": "spins opposed in all of the Mn2–Mn2 pairs at 3.38 Å, all of the Mn1–Mn1 pairs at 3.84 Å, all of the Mn1–Mn2 pairs at 4.13 Å and none of the Mn1–Mn1 pairs at 5.43 Å", "energy_meV_per_magnetic_atom": 24}]}, "structure": {"cell": {"a": 16.748, "b": 5.357, "c": 5.366}, "sites": [["Sr", "8c", 0.1107, 0.0049, 0], ["Mn", "4a", 0, 0, 0.4989], ["Mn", "4b", 0.25, 0.564, 0.9584], ["O", "4b", 0.25, 0.5951, 0.6061], ["O", "8c", 0.0007, 0.7494, 0.748], ["O", "8c", 0.1415, 0.0067, 0.5043]], "relaxed_in": "r²SCAN+U (U = 1.7 eV on Mn)", "starting_structure": "a calculated one from the Materials Project"}, "ground_state": {"method": "r²SCAN+U", "program": "dft", "energy_above_hull_meV_per_atom": 50}, "notes_on_the_results": {"notes": ["By their coarse meshes of k-points, the list's energies can be several meV off.", "The crystal lies 50 meV per atom above another structure of this formula, a measured one (COD 1001352) in space group Pbam.", "Spins are parallel out to 3.34 Å, and opposed in all of the Mn1–Mn1 pairs at 3.79 Å and in half of the Mn1–Mn2 pairs at 4.21 Å. The pairs that O bridges at over 140° are Mn–O–Mn at 3.79 Å (179°), all opposed; and Mn–O–Mn at 4.21 Å (165°), half opposed.", "This is the lowest state found from 11 collinear starts. The list's distances and energies, per Mn, are from rougher runs with fewer k-points, on the structure relaxed from parallel spins. With the two compared states relaxed and with the full k-points, this state lies 11.7 meV per Mn below parallel spins. The list leaves out further states, from +17.0 up. In the list, the states at 0 and +16.9 are metals.", "In its magnetic order, a distortion shifts atoms by up to 0.03 Å, which is averaged out in the structure that is given.", "The electrons with a U may settle in several states, and this is the lowest that a search found in this cell."]}}